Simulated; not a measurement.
{"formula": "Cu3AsS", "space_group": "P2_1/m", "property": "orbital make-up of the electronic states", "method": {"name": "r²SCAN, with Löwdin's projections of the states", "program": "our DFT code", "known_error": "In our tests on 61 crystals, our DFT code and VASP agreed within 0.05 eV on a centre and 1 point on a share nine times in ten, but another choice of orbitals often changes a share by 10 to 60% of itself, and typically moves a centre by 0.1 eV, or by 0.3 for an early metal's d and 0.7 for a metal's p."}, "notes": ["Our DFT code projects the states on free atoms' orbitals, made orthogonal by Löwdin's method, and our own script averages over energy, so counts and shares are approximate.", "A shell's centre is the mean energy of the middle 80% of its filled states, over all its element's atoms, and its marks are the means around their 10% and 90% points. Its count includes its share of the bonds, so a formally empty shell has one too.", "Energies are from the Fermi level, and states are counted down to −12 eV, or −17 for As 4s, As 4p and S 3p. A shell may have gaps between its marks, so its centre is a mean and needn't be a level. Weight in a distant band can pull a mark far out, and the centre too.", "Densities of states are of both spins, and are converged to about 5%, except beside narrow peaks and in dips. Those at the Fermi level are averaged over about 0.1 eV, so beside a steep edge they take in its tail.", "The rest of the states lies in shells that aren't named, such as most elements' outer s, or in no orbital, as between the atoms. Most metals' empty p shells aren't projected on, so their neighbours' counts and shares take in part of that weight."], "structure": {"cell": {"a": 5.595, "b": 3.917, "c": 7.618, "beta": 92.28}, "sites": [["Cu", "2e", 0.0005, 0.25, 0.365], ["Cu", "2e", 0.4976, 0.25, 0.3702], ["Cu", "2e", 0.9706, 0.25, 0.8751], ["As", "2e", 0.2556, 0.25, 0.6328], ["S", "2e", 0.2415, 0.25, 0.1278]], "relaxed_in": "r²SCAN", "starting_structure": "a calculated one from the Alexandria database"}, "values": {"filled_shells": {"Cu 3d": {"electrons_per_atom": 9.7, "centre_eV": -3.0, "lower_mark_eV": -4.6, "upper_mark_eV": -1.6}, "As 4s": {"electrons_per_atom": 1.7, "centre_eV": -11.62, "lower_mark_eV": -12.5, "upper_mark_eV": -5.1}, "As 4p": {"electrons_per_atom": 4.1, "centre_eV": -3.85, "lower_mark_eV": -6.2, "upper_mark_eV": -0.5}, "S 3p": {"electrons_per_atom": 4.9, "centre_eV": -4.04, "lower_mark_eV": -6.2, "upper_mark_eV": -0.8}}, "states_at_the_fermi_level_per_eV_per_atom": 0.44, "mean_states_per_eV_per_atom_in_ranges_from_the_fermi_level": {"−1.5 to 0 eV": 0.68, "−0.3 to 0 eV": 0.48, "0 to 0.3 eV": 0.45, "0 to 1.5 eV": 0.27}, "shares_at_the_fermi_level_percent": {"As 4p": 37, "Cu 3d": 36, "S 3p": 19, "As 4s": 1, "the rest": 7}, "states_at_the_fermi_level_per_eV_per_atom_of_its_element": {"Cu 3d": 0.26, "As 4s": 0.017, "As 4p": 0.82, "S 3p": 0.42}}, "ground_state": {"method": "r²SCAN", "program": "our DFT code", "energy_above_hull_meV_per_atom": 56, "magnetic_order": "none"}, "notes_on_the_results": {"notes": ["Within 1.5 eV of the Fermi level the density of states, per eV and atom and averaged over about 0.1 eV, is highest (0.96) at the lower end of that range. Within 1.5 eV of the Fermi level it is lowest (0.006) at the upper end of that range."]}, "run_times": {"this_property": ["Our DFT code, r²SCAN single point with density of states (10 atoms, 315 k-points, 1,836-point k-mesh for the density of states): 28 s on 16 vCPUs (AMD EPYC)."]}}